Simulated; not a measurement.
{"formula": "CaYAuTe3", "space_group": "C2/m", "property": "electric field gradients and quadrupole couplings", "method": {"name": "r²SCAN+rVV10", "program": "dft", "known_error": "These runs use's own PAW data, which differ from the ground state's."}, "notes": ["The gradients are for atoms at rest. Vzz is the tensor's principal value of largest size. A coupling is the size of eQVzz/h, for the isotope's tabulated quadrupole moment Q (Stone, IAEA, INDC(NDS)-0833, 2021). A site's number counts its element's sites in the structure's order.", "Spin–orbit coupling is left out, which can move the gradients at and beside Au and Te. In our tests it moved some heavy elements' by next to nothing, and Bi's in Bi₂Se₃ by over half."], "caution": "Some of these results are doubtful; see the notes after them.", "structure": {"cell": {"a": 19.952, "b": 4.228, "c": 8.573, "beta": 101.13}, "sites": [["Ca", "4i", 0.1183, 0, 0.5715], ["Y", "4i", 0.1608, 0, 0.0915], ["Au", "4i", 0.446, 0, 0.7869], ["Te", "2a", 0, 0, 0], ["Te", "2d", 0, 0.5, 0.5], ["Te", "4i", 0.3138, 0, 0.6417], ["Te", "4i", 0.3232, 0, 0.1544]], "relaxed_in": "r²SCAN+rVV10", "starting_structure": "a calculated one from the Open Quantum Materials Database"}, "values": {"sites": {"Ca": {"Vzz_1e21_V_per_m2": -1.5, "asymmetry": 0.57, "isotope": "43Ca", "quadrupole_coupling_size_MHz": 1.48, "highest_NQR_line_MHz": 0.307}, "Y": {"Vzz_1e21_V_per_m2": 2.4, "asymmetry": 0.1}, "Au": {"Vzz_1e21_V_per_m2": 9.68, "asymmetry": 0.69, "Vzz_axis": "along b", "isotope": "197Au", "quadrupole_coupling_size_MHz": 128, "highest_NQR_line_MHz": 68.9}, "Te1": {"Vzz_1e21_V_per_m2": -35.9, "asymmetry": 0.07}, "Te2": {"Vzz_1e21_V_per_m2": 35.9, "asymmetry": 0.05}, "Te3": {"Vzz_1e21_V_per_m2": 35.0, "asymmetry": 0.13}, "Te4": {"Vzz_1e21_V_per_m2": 0.52, "asymmetry": 0.92}}}, "ground_state": {"method": "r²SCAN+rVV10", "program": "dft", "energy_above_hull_meV_per_atom": 79, "magnetic_order": "none"}, "notes_on_the_results": {"notes": ["By Löwdin's projections in the DFT code, Au's d orbitals hold 9.76 electrons, and dxy + dx²−y² − (dxz + dyz)/2 − dz² is −0.01, with z along the axis of Vzz. These counts move charge from anions to cations, so they compare only between sites with like neighbours, and to about 0.03 electron. A positive imbalance makes Vzz more positive, but uneven p orbitals, which aren't counted, often outweigh it.", "The gradient at Au is less sure than the known error says. Those of linear gold(I) were 11 to 38% too small, and those of square-planar gold(III) up to 1.9 mm/s off, most of all where the measured one is near zero.", "At Ca, Y, Te1, Te2, Te3 and Te4, a coarser mesh of k-points may change the gradient by up to a quarter, or by 0.04 × 10²¹ V/m² where it is small.", "Where the asymmetry is near 1, Vzz's sign and axis say little.", "The remaining notes are on the crystal's structure and ground state.", "The ground state's bands, in r²SCAN+rVV10, touch or overlap only slightly, and that functional can close a real gap."]}, "run_times": {"this_property": ["r²SCAN+rVV10 single point with electric field gradients (12 atoms, 600 k-points): 95 s on 16 vCPUs (Intel Xeon).", "r²SCAN+rVV10 single point with electric field gradients on a coarser k-mesh as a check (12 atoms, 288 k-points): 1.9 min on 4 vCPUs (Intel Xeon).", "r²SCAN+rVV10 single point (12 atoms, 288 k-points): 39 s on 16 vCPUs (Intel Xeon).", "Together these used 43 vCPU-minutes."]}}